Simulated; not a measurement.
{"formula": "YAuTe2", "space_group": "Cm", "property": "effective masses", "method": {"name": "r²SCAN+rVV10 without spin–orbit coupling or phonons, as the bare bands' conductivity masses, averaged over each edge's carriers at 300 K", "program": "The DFT code and BoltzTraP2 26.3.1", "known_error": "In our tests against HSE06 with spin–orbit coupling, r²SCAN's mean masses were 8% off for the electrons of 12 semiconductors and 13% off for the holes of nine, which were mostly too light."}, "notes": ["A carrier's mass is the harmonic mean over directions.", "The distance to the next band is the least at one k-point, among the states within 0.1 eV of the edge.", "Spin–orbit coupling on its heavy atoms can change the masses markedly.", "Coordinates of k are in the reciprocal axes of the conventional cell.", "The remaining notes are on the crystal's structure and ground state.", "Without spin–orbit coupling, a narrow gap in r²SCAN+rVV10 of a compound of Sb, Te, Hg or Tl can be too wide as well as too narrow.", "With spin–orbit coupling a gap in r²SCAN+rVV10 is usually too narrow, so it needn't be nearer the real one than the gap without."], "caution": "Some of these results are doubtful; see the notes after them.", "structure": {"cell": {"a": 14.331, "b": 8.097, "c": 4.15, "beta": 105.75}, "sites": [["Y", "2a", 0, 0, 0], ["Y", "2a", 0.4165, 0, 0.9648], ["Au", "4b", 0.0662, 0.2734, 0.4915], ["Te", "2a", 0.1758, 0, 0.7424], ["Te", "2a", 0.6353, 0, 0.1261], ["Te", "4b", 0.3732, 0.2702, 0.4264]], "relaxed_in": "r²SCAN+rVV10", "starting_structure": "a calculated one from the Alexandria database"}, "values": {"electron_mass_mₑ": 0.65, "electron_masses_by_direction_mₑ": {"along b": 0.32, "along c": 0.68, "normal to the bc plane": 26}, "electron_density_of_states_mass_mₑ": 1.7, "effective_density_of_conduction_states_at_300_K_per_cm3": 5.7e+19, "conduction_bottom_at": "Γ", "distance_to_the_next_conduction_band_eV": 0.41, "hole_mass_mₑ": 0.51, "hole_masses_by_direction_mₑ": {"at 5° from the normal to the bc plane": 0.23, "along b": 0.88, "at 5° from c": 3.1}, "hole_density_of_states_mass_mₑ": 1.1, "effective_density_of_valence_states_at_300_K_per_cm3": 2.8e+19, "valence_top_at": "Γ", "distance_to_the_next_valence_band_eV": 0.04}, "ground_state": {"method": "r²SCAN+rVV10", "program": "dft", "energy_above_hull_meV_per_atom": 58, "magnetic_order": "none"}, "notes_on_the_results": {"notes": ["With spin–orbit coupling the conduction bottom is at a point near k = (0.18, 0, 0.02), so the electrons' masses may differ from these.", "The remaining notes are on the crystal's structure and ground state.", "Another structure of this formula, one from Alexandria in space group Cm too but with its atoms arranged differently, lies 15 meV per atom below the crystal."]}, "run_times": {"this_property": ["r²SCAN+rVV10 single point with band energies, 6 runs (8 atoms, 112 k-points): from 10 s (bands at 69 k-points) to 23 s (bands at 320 k-points) on 16 vCPUs (AMD EPYC), summing to 1.7 min.", "r²SCAN+rVV10 single point with band energies (8 atoms, 112 k-points, bands at 1 k-point): 17 s on 4 vCPUs (AMD EPYC).", "BoltzTraP2, band interpolation and Boltzmann transport (8 atoms, 5 bands, 640 irreducible k-points): 31 s on 4 vCPUs (AMD EPYC).", "Together these used 31 vCPU-minutes."]}}